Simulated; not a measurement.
{"formula": "MnGaAlSe4", "space_group": "I-4", "property": "electric field gradients and quadrupole couplings", "method": {"name": "r²SCAN+rVV10", "program": "dft", "known_error": "In our tests on 74 crystals, none a known magnet or with a U, 83 quadrupole couplings lay typically 10% from the measured ones, but small ones can be far off, and in four salts with nearly degenerate d orbitals Fe's Mössbauer splittings were mostly 1.6 to 3 times too large."}, "notes": ["The gradients are for atoms at rest. Vzz is the tensor's principal value of largest size. A coupling is the size of eQVzz/h, for the isotope's tabulated quadrupole moment Q (Stone, IAEA, INDC(NDS)-0833, 2021).", "The gradients are those of the magnetic state, whose order, uneven filling of the orbitals or slight distortion can give a site a gradient or an asymmetry that the structure's symmetry forbids. Where it makes a site's atoms differ, the largest is given. An NQR line leaves out the hyperfine field of that order, which would split it.", "The remaining notes are on the crystal's structure and ground state.", "Without a U, the gap in r²SCAN+rVV10 of a compound with moments on an open d shell can be several times too narrow.", "r²SCAN+rVV10 can choose the wrong magnetic order, or give one to a crystal that really has none."], "caution": "Some of these results are doubtful; see the notes after them.", "values": {"sites": {"Mn": {"Vzz_1e21_V_per_m2": 1.15, "asymmetry": 0.01, "isotope": "55Mn", "quadrupole_coupling_size_MHz": 9.16, "highest_NQR_line_MHz": 2.75}, "Ga": {"Vzz_1e21_V_per_m2": -0.53, "asymmetry": 0.04, "isotope": "69Ga", "quadrupole_coupling_size_MHz": 2.21, "highest_NQR_line_MHz": 1.11}, "Al": {"Vzz_1e21_V_per_m2": 0.35, "asymmetry": 0.0, "Vzz_axis": "along c", "isotope": "27Al", "quadrupole_coupling_size_MHz": 1.23, "highest_NQR_line_MHz": 0.37}, "Se": {"Vzz_1e21_V_per_m2": -16.9, "asymmetry": 0.93}}}, "structure": {"cell": {"a": 5.668, "c": 10.735}, "sites": [["Mn", "2a", 0, 0, 0], ["Ga", "2b", 0, 0, 0.5], ["Al", "2c", 0, 0.5, 0.25], ["Se", "8g", 0.2343, 0.2471, 0.6352]], "relaxed_in": "r²SCAN+rVV10", "starting_structure": "a calculated one from the Open Quantum Materials Database"}, "ground_state": {"method": "r²SCAN+rVV10", "program": "dft", "energy_above_hull_meV_per_atom": 0, "magnetic_order": "antiferromagnetic"}, "notes_on_the_results": {"notes": ["By Löwdin's projections, Al's p orbital along the axis of Vzz holds 0.57 electrons, and the two across it 0.56 each on average. These counts move charge from anions to cations, so they compare only between sites with like neighbours, and to about 0.03 electron. In our tests an imbalance of under 0.2 electron followed the gradient poorly.", "Where the asymmetry is near 1, Vzz's sign and axis say little."]}, "run_times": {"this_property": ["r²SCAN+rVV10 single point with electric field gradients (14 atoms, 128 k-points, spin-polarised): 46 s on 16 vCPUs (AMD EPYC).", "r²SCAN+rVV10 single point (14 atoms, 128 k-points, spin-polarised): 60 s on 16 vCPUs (AMD EPYC).", "Together these used 28 vCPU-minutes."]}}